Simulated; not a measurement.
{"formula": "MgZrN2", "space_group": "R-3m", "property": "point defect", "of": {"defect": "interstitial Zr"}, "method": {"name": "r²SCAN supercell at one k-point, searched from several starting structures in PBEsol, corrected for its size, and set against HSE06's band edges", "program": "VASP 6.6.1, with our DFT code for the band edges and the permittivity, and pydefect 0.10.1 for the correction"}, "notes": ["Charges from +4 to −2 were calculated, in a supercell of 60 atoms whose images lie 9.6 Å apart. There, at one mean-value k-point, away from Γ, VASP relaxed 22 defect structures with PBEsol, and then, with r²SCAN, the best at each charge that the defect held. A relaxation stops, often at its first step in the second functional, once it is predicted to gain under 4 meV more in the first or 8 meV in the second, and that gain is counted. One that runs out of steps may have up to 50 meV left. The size correction (after Kumagai and Oba) uses a static permittivity of 24 to 62 by axis.", "Where Zr has a partly filled d or f shell, its levels are less sure, since r²SCAN misplaces such a shell.", "The remaining notes are on the crystal's structure and ground state.", "The gap in r²SCAN is typically 20 to 30% too narrow, by our tests."], "caution": "Some of these results are doubtful; see the notes after them.", "structure": {"cell": {"a": 3.214, "c": 15.383}, "sites": [["Mg", "3a", 0, 0, 0], ["Zr", "3b", 0, 0, 0.5], ["N", "6c", 0, 0, 0.2461]], "relaxed_in": "r²SCAN", "starting_structure": "a calculated one from the Alexandria database"}, "values": {"host_band_gap_eV": 2.04, "stable_charges": [3, 2], "further_charges_may_be_stable": true, "transition_levels": [{"charges": "+3/+2", "above_valence_band_eV": null, "below_conduction_band_eV": null}], "formation_energy_with_fermi_level_at_valence_band_top_eV": {"+3": -0.85, "+2": null}, "formation_energy_with_fermi_level_in_mid_gap_eV": 2.21, "growth_for_these_energies": {"favours_the_defect": "most", "chemical_potentials_from_elements_at_0_K_eV": {"Zr": -1.72}, "in_equilibrium_with": ["elemental Mg", "solid MgZr₃N₄ from our own calculations"]}, "opposite_growth": {"chemical_potentials_from_elements_at_0_K_eV": {"Zr": -3.48}, "in_equilibrium_with": ["N₂ gas at 1000 K and 1 bar", "solid Mg₃N₂ from the Materials Project"], "adds_to_formation_energy_eV": 1.77}, "unpaired_electrons": {"+3": 1}}, "ground_state": {"method": "r²SCAN", "program": "our DFT code", "energy_above_hull_meV_per_atom": 11, "magnetic_order": "none"}, "notes_on_the_results": {"notes": ["Aligned by the mean electrostatic potential, HSE06's valence-band top lies 0.51 eV below r²SCAN's, and its conduction-band bottom 0.08 eV above r²SCAN's, whose gap is 1.45 eV with the supercell's settings. Unless it is said below, a deep level stays put while those edges move, so its depth changes by that edge's shift.", "The level (+3/+2) isn't given: a further electron may well be held like the one before it, but this method can't show how deeply. It isn't known whether the defect can turn negative. At a charge of +3 the electron has a wide orbital made of the band's own states, so that electron's energy is counted from the conduction-band bottom, and moves with it from r²SCAN to HSE06.", "At a charge of +3, with one unpaired electron and 50% of the atoms' spin on three Zr, it has 6 N at 2.25 to 2.29 Å, and one Mg atom has moved 3.7 Å away from it.", "From its element at 0 K, whatever else that would form, it costs 1.72 eV less.", "These further numbers aren't settled. By r²SCAN's own states, at +4, +3, +2, +1, 0, −1 and −2, (+3/+2) lies 0.31 eV inside the conduction band, (+2/+1) lies 0.56 eV inside the conduction band and (+1/0) lies 1.46 eV inside the conduction band. A carrier in a wide orbital is counted from its band edge there, and moves with it from r²SCAN to HSE06. The energy of so spread an electron depends on the cell. At its one k-point, the perfect crystal's lowest empty level lies 0.93 eV above the conduction-band bottom.", "Whether a charge more negative than +2 is stable isn't known, since that turns on an energy that this method can't give.", "These numbers aren't settled, and are only for information. With the Fermi level at the valence-band top, the formation energy came out at 1.17 eV or less at a charge of +2, 3.20 eV or less at +1, 5.24 eV or less at 0, 10.24 eV at −1 and 13.04 eV at −2. A bound isn't a run's energy, but that of the next charge with a weakly bound carrier added.", "With the Fermi level at the valence-band top, the formation energy is 0.48 eV at a charge of +4. By these runs that charge is never stable, and in a larger cell the defect may not keep it.", "N₂ is taken as no richer than at 1000 K and 1 bar, and all else is at 0 K. With the Fermi level less than 0.28 eV above the valence-band top its energy is below zero, so it would form until it had pushed the Fermi level back.", "The size correction reaches 1.6 eV, so the energy at a charge of +3 is less sure. Each charge's spin was chosen at a k-point that splits degenerate levels, and in PBEsol unless another came close there, so a higher one may be the true one. Only its likeliest places were calculated, so a lower one may have been missed. At a charge of +3 it has pushed one Mg so far that it may have taken that atom's site, and left that atom as the interstitial. The two may then cost less apart. Only the nearest neighbours are listed, so longer bonds may be left out.", "The remaining notes are on the crystal's structure and ground state.", "The crystal lies 11 meV per atom above another structure of this formula, one from the Materials Project in space group I4_1/amd."], "on_the_method": {"known_error": "This sort of defect wasn't checked systematically, but donors' levels deeper than 0.1 eV were 0.4 eV from measured ones on average, and anion vacancies' 0.6 eV; formation energies were 0.5 eV off for Schottky and Frenkel pairs, nearly all in halides, and a like calculation of neutral oxygen vacancies was 0.8 eV off."}}, "run_times": {"this_property": ["Our DFT code, r²SCAN single point (4 atoms, 196 k-points): 5 s on 4 vCPUs (AMD EPYC).", "Our DFT code, HSE06 single point with band energies (4 atoms, 432 k-points, bands at 2 k-points): 21 s on 16 vCPUs (AMD EPYC).", "Our DFT code, r²SCAN single point with band energies (4 atoms, 500 k-points, bands at 4 k-points): 5 s on 4 vCPUs (AMD EPYC).", "Our DFT code, r²SCAN DFPT Γ-point phonons, permittivity and Born charges with their ground state (4 atoms, 338 k-points, further k-points of its own for the field's response): 26 s on 4 vCPUs (AMD EPYC).", "pydefect, finite-size charge corrections, 27 runs: 2 to 4 s each on 4 vCPUs (Intel Xeon), summing to 62 s.", "Its runs, timed or not, include those on the perfect crystal, and any on an element, but not those behind its hull of competing phases."]}}